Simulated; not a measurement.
{"formula": "NaNiPO4", "space_group": "Pnma", "property": "refractive index and optical absorption", "method": {"name": "r²SCAN+U by independent particles, moved to HSE06's gap, without excitons, local fields, phonons or spin–orbit coupling", "program": "dft", "known_error": "We have no test on magnets, and in our tests on 54 other crystals with direct gaps over 1.2 eV, it missed the refractive index measured below the gap by 3% on average."}, "notes": ["In a magnet one shift for all transitions is crude, and those within an ion's own shell, which colour many such crystals, are missing.", "The onsets share the error of HSE06's gap. In our tests on 44 magnetic insulators of 3d metals, HSE06 missed the measured gap, mostly an edge of absorption, by 0.7 eV on average, and was usually too wide.", "Coordinates of k are in the reciprocal axes of the conventional cell.", "The remaining notes are on the crystal's structure and ground state.", "In our tests on oxides of divalent Mn or Ni, the gap in r²SCAN with a U was mostly too narrow, by up to 1.8 eV.", "r²SCAN+U can choose the wrong magnetic order, or give one to a crystal that really has none."], "structure": {"cell": {"a": 8.819, "b": 6.682, "c": 4.984}, "sites": [["Na", "4c", 0.1466, 0.25, 0.477], ["Ni", "4a", 0, 0, 0], ["P", "4c", 0.3225, 0.25, 0.9678], ["O", "4c", 0.1449, 0.25, 0.9535], ["O", "4c", 0.382, 0.25, 0.261], ["O", "8d", 0.1224, 0.5631, 0.3218]], "relaxed_in": "r²SCAN+U (U = 2.4 eV on Ni)", "starting_structure": "a calculated one from the Materials Cloud three-dimensional crystals database, as copied in the data set Massive Atomic Diversity"}, "values": {"refractive_index_at_long_wavelengths": 1.7, "electronic_permittivity": 2.89, "refractive_index_at_589_nm": 1.72, "refractive_index_at_589_nm_by_polarisation": {"along a": 1.71, "along b": 1.73, "along c": 1.72}, "birefringence_at_long_wavelengths": 0.013, "birefringence_at_589_nm": 0.015, "abbe_number": 54, "onset_of_direct_absorption_at_1_per_μm_eV": 5.06, "onset_above_band_gap_eV": 0.04, "onset_of_direct_absorption_at_10_per_μm_eV": 5.69, "direct_absorption_at_589_nm_per_μm": 0, "efficiency_of_an_ideal_solar_cell_0.5_μm_thick_by_direct_absorption_percent": 0.0}, "ground_state": {"method": "r²SCAN+U", "program": "dft", "energy_above_hull_meV_per_atom": 0, "magnetic_order": "antiferromagnetic"}, "notes_on_the_results": {"notes": ["Every transition is moved up by 1.26 eV, which makes the least direct gap 5.04 eV, as in HSE06. That is also its band gap, to within 0.02 eV.", "The transition across r²SCAN+U's least direct gap, at the zone-boundary point k = (0, 0.5, 0), is weak: its Kane energy 2|p|²/m is 0.14 eV, as a mean over polarisations (0.24 along a, 0.19 along b and 0.00 along c). No transition at that point up to 3.0 eV higher has a mean Kane energy of 1 eV.", "Some polarisation reaches 1 per μm at 5.04 eV, and at 5.14 eV all of them do, a spread of 0.09 eV. By axis, it is first reached at 5.04 eV along a, 5.06 eV along b and 5.14 eV along c.", "Up to 12 eV, the mean ε₂, smoothed, has a peak of 0.98 at 6.4 eV."]}, "run_times": {"this_property": ["HSE06 single point with band energies (28 atoms, 24 k-points, bands at 5 k-points, spin-polarised): 1.7 min on 16 vCPUs (AMD EPYC).", "r²SCAN+U single point with independent-particle optics, 2 runs (28 atoms, 120 k-points, spin-polarised): 88 s (1 k-point for the optics, 64 empty bands) and 21 min (91 empty bands) on 16 vCPUs (AMD EPYC).", "Together these used 6.4 vCPU-hours."]}}